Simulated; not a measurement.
{"formula": "CaSc2O4", "space_group": "Cmcm", "property": "point defect", "of": {"defect": "Sc vacancy"}, "method": {"name": "r²SCAN supercell at one k-point, searched from several starting structures in PBEsol, corrected for its size, and set against HSE06's band edges", "program": "VASP 6.6.1, with our DFT code for the band edges and the permittivity, and pydefect 0.10.1 for the correction", "known_error": "This sort of defect wasn't checked systematically, but donors' levels deeper than 0.1 eV were 0.4 eV from measured ones on average, and anion vacancies' 0.6 eV, and localised holes were up to 0.8 eV too deep; formation energies were 0.5 eV off for Schottky and Frenkel pairs, nearly all in halides, and a like calculation of neutral oxygen vacancies was 0.8 eV off."}, "notes": ["Charges from +3 to −3 were calculated, in a supercell of 98 atoms whose images lie 10.3 Å apart. There, at one mean-value k-point, away from Γ, VASP relaxed 48 defect structures with PBEsol, and then, with r²SCAN, the best at each charge that the defect held. A relaxation stops, often at its first step in the second functional, once it is predicted to gain under 4 meV more in the first or 8 meV in the second, and that gain is counted. One that runs out of steps may have up to 50 meV left. The size correction (after Kumagai and Oba) uses a static permittivity of 18 to 23 by axis.", "At a charge of −1 or above, the vacancy's holes can bond the anions around it in many ways. So further starting structures brought those anions together, or moved one towards the empty site. The most promising new structures, if any, were also relaxed in r²SCAN, and count where it finds them clearly lower. A still lower one isn't ruled out.", "The remaining notes are on the crystal's structure and ground state.", "The gap in r²SCAN is typically 20 to 30% too narrow, by our tests."], "caution": "Some of these results are doubtful; see the notes after them.", "structure": {"cell": {"a": 3.111, "b": 10.277, "c": 10.363}, "sites": [["Ca", "4c", 0, 0.1121, 0.25], ["Sc", "8f", 0, 0.3663, 0.0724], ["O", "4a", 0, 0, 0], ["O", "4c", 0, 0.4505, 0.25], ["O", "8f", 0, 0.2657, 0.61]], "relaxed_in": "r²SCAN", "starting_structure": "a calculated one from the Alexandria database"}, "values": {"host_band_gap_eV": 4.49, "stable_charges": [1, -2, -3], "further_charges_may_be_stable": true, "transition_levels": [{"charges": "+1/-2", "above_valence_band_eV": null, "below_conduction_band_eV": null}, {"charges": "-2/-3", "above_valence_band_eV": 1.84, "below_conduction_band_eV": 2.65, "kind": "hole localised at the defect"}], "formation_energy_with_fermi_level_at_valence_band_top_eV": {"+1": 4.09, "0": 5.21, "-1": 6.71, "-2": 7.17, "-3": 9.01}, "formation_energy_with_fermi_level_in_mid_gap_eV": 2.28, "growth_for_these_energies": {"favours_the_defect": "most", "chemical_potentials_from_elements_at_0_K_eV": {"Sc": -8.0}, "in_equilibrium_with": ["O₂ gas at 1000 K and 1 bar", "solid CaO from the Materials Project"]}, "opposite_growth": {"chemical_potentials_from_elements_at_0_K_eV": {"Sc": 0.0}, "in_equilibrium_with": ["elemental Sc"], "adds_to_formation_energy_eV": 8.0}, "unpaired_electrons": {"+1": 0, "-2": 1, "-3": 0}, "capture_of_a_carrier": {"charge_before": -2, "captures": "electron", "zero_phonon_line_eV": 2.65, "relaxation_energy_eV": 1.09, "mean_phonon_energy_meV": 58, "huang_rhys_factor": 18.8, "classical_barrier_to_nonradiative_capture_eV": 0.55, "emission_peak_if_radiative_eV": 1.55, "emission_width_at_300_K_eV": 0.66}}, "ground_state": {"method": "r²SCAN", "program": "our DFT code", "energy_above_hull_meV_per_atom": 16, "magnetic_order": "none"}, "notes_on_the_results": {"notes": ["Aligned by the mean electrostatic potential, HSE06's valence-band top lies 0.70 eV below r²SCAN's, and its conduction-band bottom 0.46 eV above r²SCAN's, whose gap is 3.32 eV with the supercell's settings. Unless it is said below, a deep level stays put while those edges move, so its depth changes by that edge's shift.", "The level (+1/−2) isn't settled, since if the localised hole comes out too deep, it comes out too near the valence band. The crossing (+1/−3) doesn't depend on that, and lies 1.23 eV above the valence-band top. At the level (−2/−3) the hole is localised on a single O (one with 2 Ca and 2 Sc neighbours). Its energy is taken from the orbital that it empties, in the distorted cell with that orbital filled, since r²SCAN would spread it out, and moves with the valence-band top from r²SCAN to HSE06.", "At a charge of −3, its 6 nearest O (at first 2.03 to 2.21 Å away) move about 0.2 Å outwards. At a charge of +1, one O atom nearby moves 1.9 Å, into the empty site, and then has 2 O at 1.45 to 1.53 Å. At a charge of +3, one O atom nearby moves 1.5 Å towards the site, and then has 2 O at 1.38 to 1.62 Å, while one other O atom moves 1.2 Å towards the site, and 4 atoms have between them formed 2 O–O bonds of 1.38 to 1.43 Å. At a charge of −2 the defect has the localised hole. 77% of its orbital is on one O, with 7% on another O nearby. The first O's 2 bonds to Sc, of 2.01 Å, lengthen by 0.18 Å, and its 2 bonds to Ca, of 2.42 Å, lengthen by 0.02 Å.", "At a charge of −1 it or the atoms near it can rearrange, but the best such structure that was found misses being stable by 0.56 eV where it comes nearest: its 6 nearest O (at first 2.03 to 2.21 Å away) move by up to 0.3 Å outwards and 0.5 Å inwards, and two O have formed a bond of 1.52 Å.", "At a charge of −2 the defect can capture an electron from the conduction-band bottom, which frees 2.65 eV. The atoms then move, by 1.8 amu^½ Å in mass-weighted distance, and give 1.09 eV to phonons, so the emission peaks at 1.55 eV. Of that relaxation, 0.29 eV is the correction for the cell's size, mostly for the ions' polarisation beyond it. The motion and its forces are only those within the cell. By the forces that set off that motion, the phonons' mean energy is 58 meV, and so the Huang–Rhys factor is 19. That makes the band 0.59 eV wide at half its height in the cold, and 0.66 eV at 300 K. The two states' parabolas cross 0.55 eV up, which is the classical barrier to capture without light. Any error in HSE06's gap passes into these energies. Stiff modes rule the phonons' mean energy, so the Huang–Rhys factor is a lower bound. In our tests in GaN, this method's emission peaks were 0.15 to 0.9 eV too low.", "These further numbers aren't settled. A state at a charge of +2 isn't counted, since this method can't put a further, loosely held hole on the same footing as the trapped first one. If it is counted, then by r²SCAN's own states, at +3, +2, +1, 0, −1, −2 and −3, without the trapped one, (+3/+2) lies 0.14 eV inside the valence band, and (+2/+1) lies 0.56 eV above the valence-band top.", "At a charge of +3, but for the move of the valence-band top to HSE06's, holes are bound hardly more deeply than in the perfect crystal, if at all, and may lie on the host. So that charge isn't counted. By this method a hole also traps itself in the perfect crystal, by 0.48 eV, so no more than the rest of its depth binds it to the defect. Whether a charge more positive than +1 is stable isn't known, since that turns on an energy that this method can't give.", "These numbers aren't settled, and are only for information. With the Fermi level at the valence-band top, the formation energy came out at 3.68 eV at a charge of +3. Counted from the valence-band top, the runs put the level (+3/+1) at 0.21 eV and the level (+1/−2) at 1.03 eV.", "O₂ is taken as no richer than at 1000 K and 1 bar, and all else is at 0 K. With the Fermi level less than 1.48 eV below the conduction-band bottom its energy is below zero, so it would form until it had pushed the Fermi level back.", "Only the nearest neighbours are listed, so longer bonds may be left out. HSE06 often makes so wide a gap too narrow, by a few tenths of an eV or, in the widest, by over 2 eV, so levels may lie further from one edge or both than is given, and one just inside the true gap may be missed. The edges' error also passes into the formation energies of charged states, and of those with a shallow or localised carrier.", "The remaining notes are on the crystal's structure and ground state.", "The crystal lies 16 meV per atom above another structure of this formula, a measured one (COD 1528585) in space group Pnma."]}, "run_times": {"this_property": ["Our DFT code, r²SCAN single point (14 atoms, 80 k-points): 13 s on 4 vCPUs (AMD EPYC).", "Our DFT code, HSE06 single point (14 atoms, 48 k-points): 42 s on 16 vCPUs (AMD EPYC).", "Our DFT code, r²SCAN single point with band energies (14 atoms, 108 k-points, bands at 4 k-points): 12 s on 4 vCPUs (AMD EPYC).", "Our DFT code, r²SCAN DFPT Γ-point phonons, permittivity and Born charges with their ground state (14 atoms, 80 k-points, further k-points of its own for the field's response): 26 s on 16 vCPUs (AMD EPYC).", "pydefect, finite-size charge corrections, 59 runs: 2 to 7 s each on 4 vCPUs, summing to 2.9 min.", "Its runs, timed or not, include those on the perfect crystal, and any on an element, but not those behind its hull of competing phases."]}}